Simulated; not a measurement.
{"formula": "Tl4ScCl7", "space_group": "C2/m", "property": "Bader charges", "method": {"name": "r²SCAN+rVV10, with Bader's analysis of the density", "program": "our DFT code", "known_error": "In our tests on over 100 crystals, our DFT code's and VASP's mean charges of an element differed by 0.01 e in the median, and by about 0.3 e at most, in perchlorates, where our DFT code's match a calculation with all the electrons."}, "notes": ["A Bader charge is not an oxidation state: in a salt it's usually smaller, and in an alloy it also counts how the atoms share the space.", "Our own script averages the atoms' charges, and gives any maximum of the density on a bond between two like atoms of a non-metal or metalloid to those atoms.", "The values leave out spin–orbit coupling.", "The remaining notes are on the crystal's structure and ground state.", "The gap of a halide in r²SCAN+rVV10 is typically 25 to 35% too narrow, by our tests."], "values": {"mean_charges_e": {"Tl": 0.74, "Sc": 2.01, "Cl": -0.71}, "mean_basin_volumes_Å3": {"Tl": 31.0, "Sc": 9.6, "Cl": 31.2}}, "structure": {"cell": {"a": 20.152, "b": 5.016, "c": 7.224, "beta": 105.12}, "sites": [["Tl", "4i", 0.3127, 0, 0.7674], ["Tl", "4i", 0.4192, 0, 0.3629], ["Sc", "2a", 0, 0, 0], ["Cl", "2b", 0, 0.5, 0], ["Cl", "4i", 0.0679, 0, 0.3374], ["Cl", "4i", 0.1098, 0, 0.906], ["Cl", "4i", 0.2755, 0, 0.3242]], "relaxed_in": "r²SCAN+rVV10", "starting_structure": "a calculated one from the Alexandria database"}, "ground_state": {"method": "r²SCAN+rVV10", "program": "our DFT code", "energy_above_hull_meV_per_atom": 53, "magnetic_order": "none"}, "run_times": {"this_property": ["Our DFT code, r²SCAN+rVV10 single point with Bader charges (12 atoms, 135 k-points): 15 s on 16 vCPUs (Intel Xeon)."]}}